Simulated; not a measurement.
{"material": "amorphous SiO₂/largely crystalline HfO₂ with an oxide layer of 50% Ge and 50% Ho", "family": "dipole layers between amorphous silica and largely crystalline hafnia", "design": {"dopant": "Ho", "codopant": "Ge", "share": 50}, "added_cations_1e14_per_cm2": {"Ge": 3.63, "Ho": 3.63}, "method": "Learned potentials made this structure. NEP89 quenched the two films, and PET-MAD relaxed them, and then, with every mass set to 25 u, melted the middle of the stack at 5000 K, held it at 3200 K for 4.5 ps, cooled it to 1400 K in 9 ps and then to 100 K, and relaxed it. r²SCAN in our DFT code at 500 eV (PAW, Γ point, dipole correction) then relaxed it for up to 12 steps, towards 0.12 eV/Å. Atoms tagged 0 stayed where the potentials put them, and those tagged 2 moved as one body. The undoped stacks' and crystalline oxides' values were calculated beforehand in our DFT code, with the same PAW files. A threshold shift is the vacuum step of a blank, which is the same stack with a layer of HfO₂, less this stack's. The learned potential is poor for open 4f shells, so it melted Y in place of Ho, and only the DFT relaxation tells the two apart. There Ho is trivalent, with its 4f electrons held in the core, so their levels are left out of the gap.", "check_against_measurements": "This method missed its check: for six elements, differences between mean shifts were 0.32 V off, where 0.25 was allowed and predicting no change gives 0.44. That supports a large change's direction, and not its size. The other quantities are unchecked. No measured shift was compared for Ge. No measured shift was compared for Ho.", "limits": "There is no silicon channel, gate metal or fixed charge, and the layer was put at the interface by hand. The potentials have no explicit long-range electrostatics. PET-MAD's energies favour large dipoles more than r²SCAN's do, so it probably exaggerates differences between layers. The slab's free faces can set its gap. The melt's height is fixed by an assumed volume for each oxide, which the added thickness mostly repeats.", "note": "This is one small glass. Its step scatters from glass to glass by 0.6 to 1.2 V, depending on the layer, so only the mean of many is a prediction. A state's shares are as our DFT code divides it among the atoms, and another division would give other shares.", "caution": "Some of these results are doubtful; see the notes after them.", "zero_of_the_shifts": "The blank only adds HfO₂ to HfO₂, which should shift nothing, yet its vacuum step lies 0.26 ± 0.05 V from that of the stack with no layer, for an unknown cause. So the zero of these shifts is unsure by about that much, and those from the blank were mostly more negative than the measured ones. This layer's mean shift is negative from the blank and positive from the stack with no layer, so the calculation doesn't show which way it moves a threshold.", "threshold_shift_of_all_cells_V": {"mean": -0.225, "standard_error": 0.069, "cells": 126, "mean_from_the_stack_with_no_layer": 0.033}, "r2SCAN": {"vacuum_step_hafnia_less_silica_eV": 0.121, "slab_gap_eV": 4.391, "highest_filled_state_shares": {"Si": 0.0, "O": 0.94, "Hf": 0.05, "Ho": 0.0, "Ge": 0.0}, "lowest_empty_state_shares": {"Si": 0.07, "O": 0.64, "Hf": 0.15, "Ho": 0.03, "Ge": 0.12}, "threshold_shift_V": -0.517, "largest_force_left_eV_per_angstrom": 0.06, "dopants": {"Ge": {"effective_coordination_number": 3.96, "oxygen_bond_angstrom": 1.739, "share_of_its_oxygens_on_Si": 0.53, "share_of_its_oxygens_on_Hf": 0.33}, "Ho": {"effective_coordination_number": 5.6, "oxygen_bond_angstrom": 2.293, "share_of_its_oxygens_on_Si": 0.45, "share_of_its_oxygens_on_Hf": 0.68}}, "Si_O_Si_bridges": 39, "oxygens_on_one_Si": 18, "O_O_bonds": 0}, "structure_from_the_learned_potentials": {"cell_angstrom": [10.5, 10.5, 30.0], "elements": "Si O O Si Si Si Si O O Si Si O Si O O O O O O Si O O Si O O O O Si O Si O Si O O O O O O Si O O O Si O Si O Si Si O Si O Si Si O O Si O O O O O O O Si O Si O O O O O O O O O O Hf O O O O O O Hf Hf O Hf Hf Hf Hf O Hf O O Hf Hf Hf O O O O O O Hf Hf O O O O O O O Hf O O Hf O O O O O Hf O Hf O O O O O O O Hf O Hf O Hf Hf O O O Hf O Hf Hf O O O O Ho O Ge O Ge Ho O Ge Ho O Ho O Ge O O O O O", "tags": "1110011111001010100011011001101010001010101110000111001010011011011101011112112112111111121112112111212211211121221112212111221212211211211122111111111111111111111111", "positions_angstrom": [[4.409, 3.662, 17.173], [5.27, 4.685, 10.384], [2.098, 7.984, 10.024], [3.596, 3.694, 6.528], [5.059, 10.08, 8.348], [10.285, 3.603, 12.945], [6.768, 9.767, 14.828], [7.818, 0.795, 10.812], [9.971, 6.13, 15.05], [1.036, 6.752, 10.396], [6.963, 6.134, 8.115], [6.933, 4.547, 8.406], [8.916, 10.082, 10.742], [4.485, 0.013, 5.137], [1.742, 7.442, 18.229], [4.47, 0.942, 7.651], [1.796, 1.074, 13.334], [0.477, 1.61, 7.795], [4.698, 9.013, 7.2], [1.615, 8.083, 6.986], [4.567, 6.512, 13.267], [10.464, 6.228, 9.246], [4.222, 6.594, 6.481], [0.182, 3.348, 11.41], [7.576, 3.413, 10.978], [10.227, 4.294, 7.137], [6.672, 10.283, 8.514], [2.997, 9.232, 10.613], [4.473, 3.658, 15.478], [5.058, 1.201, 6.134], [1.081, 4.142, 13.821], [3.952, 9.093, 5.736], [9.978, 10.468, 9.606], [4.401, 7.62, 5.2], [2.312, 8.982, 5.777], [0.42, 6.954, 6.914], [3.429, 8.752, 12.173], [8.428, 6.353, 7.412], [5.447, 3.848, 8.986], [5.656, 6.439, 7.223], [9.714, 9.887, 12.148], [4.059, 3.789, 8.075], [2.744, 1.324, 12.022], [2.634, 2.781, 11.245], [7.355, 2.135, 9.996], [4.502, 2.638, 5.684], [7.608, 0.792, 7.615], [0.862, 3.185, 7.612], [8.03, 2.126, 8.487], [7.213, 7.48, 10.801], [2.283, 0.149, 10.915], [1.552, 3.821, 10.639], [9.959, 5.845, 7.653], [2.048, 3.235, 6.512], [8.398, 8.548, 10.498], [10.395, 0.1, 8.048], [6.733, 7.115, 9.33], [1.39, 3.783, 9.038], [3.802, 5.15, 5.879], [4.286, 9.56, 9.676], [4.268, 1.153, 12.506], [8.996, 0.065, 7.186], [0.303, 7.402, 11.699], [6.476, 4.529, 11.497], [0.916, 9.347, 7.787], [10.048, 8.406, 12.723], [5.791, 2.335, 9.52], [6.085, 8.395, 11.483], [6.688, 1.162, 6.299], [1.824, 5.416, 10.923], [2.917, 7.122, 7.395], [8.64, 7.62, 13.054], [3.338, 0.084, 20.684], [8.783, 4.298, 17.776], [7.292, 5.827, 14.763], [6.713, 0.394, 24.863], [5.379, 5.276, 14.548], [9.421, 0.74, 15.804], [8.643, 6.17, 23.223], [6.563, 2.178, 20.226], [10.494, 5.665, 19.728], [9.907, 4.13, 22.481], [9.808, 2.299, 13.802], [9.915, 0.76, 18.873], [4.296, 10.466, 17.033], [4.124, 5.372, 20.238], [2.627, 1.646, 19.337], [5.435, 6.865, 20.174], [0.196, 2.521, 21.6], [5.24, 5.971, 23.732], [10.212, 9.528, 18.007], [5.503, 2.507, 21.975], [5.513, 10.323, 18.649], [3.553, 9.562, 23.691], [6.839, 0.0, 20.054], [10.303, 6.086, 21.902], [7.579, 7.749, 22.516], [1.557, 3.484, 20.058], [7.998, 1.12, 18.261], [3.898, 2.55, 20.704], [6.625, 4.972, 24.706], [9.322, 7.368, 17.263], [0.345, 7.671, 22.986], [5.473, 10.013, 23.672], [3.44, 6.844, 17.062], [9.176, 7.612, 20.986], [7.387, 2.837, 22.773], [6.21, 6.235, 21.995], [4.3, 7.782, 18.704], [3.56, 7.893, 21.335], [1.965, 2.634, 22.607], [2.681, 10.371, 18.308], [2.717, 0.705, 22.435], [6.038, 8.041, 23.843], [3.678, 8.749, 16.178], [10.357, 7.574, 18.963], [0.855, 1.998, 17.961], [6.358, 0.426, 22.055], [4.599, 4.257, 22.709], [6.544, 8.6, 20.852], [3.486, 6.702, 24.234], [2.999, 4.365, 21.397], [5.28, 6.304, 16.271], [2.811, 8.807, 19.659], [8.521, 9.428, 23.134], [9.865, 0.962, 22.578], [0.824, 4.078, 16.501], [8.878, 2.558, 24.812], [5.972, 3.767, 17.643], [1.814, 5.796, 22.2], [4.433, 1.448, 23.259], [0.173, 3.986, 18.489], [6.854, 6.201, 19.06], [8.155, 1.086, 23.693], [3.457, 0.93, 15.396], [10.165, 9.443, 21.866], [8.279, 4.213, 23.907], [9.469, 2.795, 19.773], [0.89, 0.918, 20.416], [0.933, 8.629, 20.375], [2.436, 7.829, 22.99], [1.432, 9.76, 22.739], [7.496, 2.962, 18.653], [9.885, 9.158, 16.026], [1.152, 10.151, 15.866], [3.85, 2.212, 17.737], [7.222, 2.776, 15.101], [0.335, 8.605, 14.117], [2.53, 9.545, 14.4], [2.286, 6.371, 15.385], [4.969, 8.079, 12.725], [9.091, 4.68, 12.881], [0.988, 5.261, 15.22], [7.518, 6.081, 17.1], [5.989, 0.234, 15.866], [8.396, 1.628, 14.686], [1.182, 1.751, 15.473], [7.218, 6.016, 11.586], [5.257, 1.86, 14.266], [5.882, 4.054, 12.929], [8.718, 6.062, 13.829], [7.394, 0.41, 13.789], [5.515, 9.037, 14.067], [7.916, 8.862, 15.467], [3.414, 4.848, 17.593], [8.885, 10.266, 20.338]]}, "structure_after_r2SCAN": {"cell_angstrom": [10.5, 10.5, 30.0], "elements": "Si O O Si Si Si Si O O Si Si O Si O O O O O O Si O O Si O O O O Si O Si O Si O O O O O O Si O O O Si O Si O Si Si O Si O Si Si O O Si O O O O O O O Si O Si O O O O O O O O O O Hf O O O O O O Hf Hf O Hf Hf Hf Hf O Hf O O Hf Hf Hf O O O O O O Hf Hf O O O O O O O Hf O O Hf O O O O O Hf O Hf O O O O O O O Hf O Hf O Hf Hf O O O Hf O Hf Hf O O O O Ho O Ge O Ge Ho O Ge Ho O Ho O Ge O O O O O", "tags": "1110011111001010100011011001101010001010101110000111001010011011011101011112112112111111121112112111212211211121221112212111221212211211211122111111111111111111111111", "positions_angstrom": [[4.376, 4.056, 17.155], [5.261, 4.743, 10.368], [2.049, 8.11, 10.038], [3.596, 3.694, 6.528], [5.059, 10.08, 8.348], [10.347, 3.821, 12.968], [6.751, 10.071, 14.778], [7.821, 0.855, 10.802], [10.028, 6.364, 15.046], [1.012, 6.851, 10.407], [6.963, 6.134, 8.115], [6.933, 4.547, 8.406], [8.914, 10.144, 10.74], [4.485, 0.013, 5.137], [1.744, 7.863, 18.205], [4.47, 0.942, 7.651], [1.751, 1.315, 13.298], [0.477, 1.61, 7.795], [4.698, 9.013, 7.2], [1.615, 8.083, 6.986], [4.619, 6.712, 13.251], [10.453, 6.285, 9.251], [4.222, 6.594, 6.481], [0.238, 3.469, 11.45], [7.546, 3.484, 10.987], [10.227, 4.294, 7.137], [6.672, 10.283, 8.514], [2.96, 9.355, 10.626], [4.434, 3.987, 15.467], [5.058, 1.201, 6.134], [1.146, 4.375, 13.83], [3.952, 9.093, 5.736], [9.983, 10.492, 9.599], [4.401, 7.62, 5.2], [2.312, 8.982, 5.777], [0.42, 6.954, 6.914], [3.4, 8.913, 12.186], [8.428, 6.353, 7.412], [5.439, 3.872, 8.996], [5.656, 6.439, 7.223], [9.737, 9.996, 12.124], [4.059, 3.789, 8.075], [2.744, 1.482, 12.014], [2.703, 2.925, 11.215], [7.355, 2.194, 10.001], [4.502, 2.638, 5.684], [7.608, 0.792, 7.615], [0.862, 3.185, 7.612], [8.03, 2.126, 8.487], [7.185, 7.559, 10.778], [2.283, 0.295, 10.913], [1.58, 3.925, 10.628], [9.959, 5.845, 7.653], [2.048, 3.235, 6.512], [8.384, 8.616, 10.507], [10.395, 0.1, 8.048], [6.758, 7.152, 9.301], [1.39, 3.783, 9.038], [3.802, 5.15, 5.879], [4.248, 9.622, 9.669], [4.242, 1.267, 12.564], [8.996, 0.065, 7.186], [0.296, 7.478, 11.737], [6.455, 4.624, 11.504], [0.916, 9.347, 7.787], [10.074, 8.538, 12.748], [5.789, 2.366, 9.531], [6.036, 8.486, 11.399], [6.688, 1.162, 6.299], [1.845, 5.523, 10.875], [2.917, 7.122, 7.395], [8.646, 7.795, 13.09], [3.268, 0.529, 20.646], [8.761, 4.762, 17.703], [7.36, 6.004, 14.796], [6.646, 0.888, 24.818], [5.435, 5.541, 14.573], [9.374, 1.082, 15.882], [8.576, 6.664, 23.177], [6.495, 2.683, 20.196], [10.45, 6.11, 19.69], [9.84, 4.624, 22.436], [9.822, 2.581, 13.882], [9.838, 1.208, 18.82], [4.238, 10.832, 17.002], [4.061, 5.854, 20.195], [2.564, 2.076, 19.302], [5.418, 7.312, 20.124], [0.13, 3.011, 21.562], [5.174, 6.464, 23.687], [10.135, 9.947, 17.998], [5.429, 3.009, 21.943], [5.469, 10.794, 18.602], [3.487, 10.056, 23.645], [6.782, 0.497, 20.021], [10.236, 6.575, 21.874], [7.513, 8.242, 22.471], [1.508, 3.943, 20.0], [7.924, 1.612, 18.239], [3.807, 2.996, 20.693], [6.559, 5.466, 24.661], [9.362, 7.75, 17.216], [0.279, 8.165, 22.941], [5.406, 10.507, 23.627], [3.457, 7.254, 17.02], [9.129, 8.095, 20.934], [7.32, 3.331, 22.728], [6.155, 6.718, 21.947], [4.299, 8.251, 18.639], [3.527, 8.36, 21.304], [1.898, 3.127, 22.562], [2.631, 10.79, 18.263], [2.651, 1.199, 22.39], [5.972, 8.535, 23.797], [3.645, 9.131, 16.09], [10.358, 8.017, 18.945], [0.8, 2.397, 17.922], [6.292, 0.92, 22.01], [4.532, 4.751, 22.664], [6.493, 9.076, 20.785], [3.42, 7.196, 24.189], [2.925, 4.854, 21.354], [5.305, 6.7, 16.203], [2.785, 9.24, 19.627], [8.455, 9.922, 23.089], [9.799, 1.456, 22.532], [0.898, 4.431, 16.5], [8.811, 3.051, 24.767], [5.94, 4.192, 17.592], [1.747, 6.29, 22.155], [4.367, 1.942, 23.214], [0.137, 4.441, 18.45], [6.823, 6.589, 19.018], [8.089, 1.58, 23.648], [3.378, 1.327, 15.392], [10.108, 9.937, 21.829], [8.213, 4.707, 23.862], [9.423, 3.263, 19.725], [0.817, 1.387, 20.384], [0.902, 9.106, 20.335], [2.37, 8.323, 22.945], [1.365, 10.254, 22.693], [7.463, 3.458, 18.646], [9.86, 9.506, 16.025], [1.115, 10.487, 15.831], [3.799, 2.63, 17.723], [7.165, 3.073, 15.105], [0.365, 8.834, 14.119], [2.472, 9.886, 14.358], [2.336, 6.717, 15.331], [4.968, 8.289, 12.708], [9.171, 4.913, 12.829], [1.077, 5.563, 15.188], [7.533, 6.533, 17.063], [5.901, 0.539, 15.764], [8.366, 1.942, 14.73], [1.184, 2.088, 15.511], [7.196, 6.112, 11.581], [5.195, 2.176, 14.266], [5.842, 4.212, 12.943], [8.774, 6.236, 13.85], [7.431, 0.712, 13.783], [5.576, 9.275, 13.984], [7.877, 9.181, 15.485], [3.421, 5.277, 17.558], [8.815, 10.754, 20.303]]}, "notes_on_the_results": {"known_limit": "Where our DFT code holds a lanthanide's 4f shell in the core, it uses pslibrary's PAW files with an added f projector. That projector was set by agreement with VASP, so a repeat in VASP isn't wholly independent. "}, "run_times": ["melt and quench of 2 cells with the learned potential PET-MAD, 64 runs (166 atoms): 2,345 to 5,804 s each on 4 vCPUs (AMD EPYC, Intel Xeon).", "r²SCAN relaxation in our DFT code, 127 runs (166 atoms): 104 to 1,293 s each on 16 vCPUs (AMD EPYC, Intel Xeon).", "HSE06 single point in our DFT code, 4 runs (166 atoms): 643 to 992 s each on 16 vCPUs (AMD EPYC)."]}